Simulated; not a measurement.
{"formula": "Ca4Mg3Ga", "space_group": "P4/mmm", "property": "plasma frequency and Fermi velocity", "method": {"name": "r²SCAN", "program": "The DFT code and BoltzTraP2 26.3.1", "known_error": "In our tests on 28 metals, its plasma frequencies missed the measured ones by 13% in the median and were mostly too high, most of all in the magnets Fe and FeSn, at 1.7 and 2.6 times the measured."}, "notes": ["BoltzTraP2 interpolated the bands from 598 irreducible k-points. The sums over the Fermi surface are at 300 K, without spin–orbit coupling. The plasma frequency is Drude's, unscreened. All electrons are taken to have one mean free path λ, which isn't calculated. Correlations that make electrons heavier are left out."], "values": {"plasma_frequency_eV": 4.8, "rms_fermi_velocity_1e5_m_per_s": 6.41, "resistivity_times_mean_free_path_1e-16_ohm_m2": 14.7, "lowest_plasma_frequency_eV": 4.47, "highest_plasma_frequency_eV": 4.96, "resistivity_times_mean_free_path_along_best_axis_1e-16_ohm_m2": 13.8, "resistivity_times_mean_free_path_along_worst_axis_1e-16_ohm_m2": 17.2}, "structure": {"cell": {"a": 3.829, "c": 15.986}, "sites": [["Ca", "2g", 0, 0, 0.1303], ["Ca", "2g", 0, 0, 0.3928], ["Mg", "1c", 0.5, 0.5, 0], ["Mg", "2h", 0.5, 0.5, 0.2602], ["Ga", "1d", 0.5, 0.5, 0.5]], "relaxed_in": "r²SCAN", "starting_structure": "a calculated one from the Alexandria database"}, "ground_state": {"method": "r²SCAN", "program": "dft", "energy_above_hull_meV_per_atom": 52, "magnetic_order": "none"}, "notes_on_the_results": {"notes": ["The plasma frequency is 4.96 eV in the ab plane and 4.47 along c, with a root mean square of 4.80. On their own k-mesh, these sums have 0.63 states per eV and atom at the Fermi level.", "The resistivity times λ is 13.8 × 10⁻¹⁶ Ω m² in the ab plane and 17.2 along c, with a harmonic mean of 14.7."]}, "run_times": {"this_property": ["r²SCAN single point with band energies, 2 runs (8 atoms, 200 k-points): 12 s (bands at 44 k-points) and 18 s (bands at 98 k-points) on 4 vCPUs (AMD EPYC).", "r²SCAN single point with band energies, 5 runs (8 atoms, 200 k-points): from 16 s (bands at 225 k-points) to 24 s (bands at 320 k-points) on 16 vCPUs (AMD EPYC), summing to 97 s.", "BoltzTraP2, band interpolation and Boltzmann transport, 4 runs (8 atoms, 7 bands): from 7 s (44 irreducible k-points) to 11 s (598 irreducible k-points) on 4 vCPUs (AMD EPYC), summing to 35 s.", "Together these used 30 vCPU-minutes."]}}